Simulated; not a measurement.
{"formula": "HfTi6Sn4", "space_group": "R-3m", "property": "surface energy and work function", "of": {"face": "(0 1 -1 2)", "termination": "Sn, with 2 Ti at 0.24 Å beneath it as cut"}, "method": {"name": "r²SCAN on a slab", "program": "dft", "known_error": "In our r²SCAN tests on four faces of Fe and Ni, work functions were 0.25 to 1.0 eV too low, and Fe's mean surface energy matched measurement; other magnets' are untested."}, "notes": ["The slab was started in the crystal's magnetic order, and no other was tried at the face.", "The surface stress is rough: in our test on one face of a metal, it went from 0.8 to 1.9 N/m with the mesh and the thickness.", "The moments are sizes, for each element's outermost atoms, however deep those lie. Each is within a sphere whose radius is about 0.4 of its atom's shortest bond, so a change in that bond at the face changes the value by that alone.", "The cut breaks 21.3 Ti–Sn (2.85 to 2.90 Å), 8.5 Ti–Ti (2.94 Å), 4.3 Hf–Sn (3.31 Å) and 4.3 Sn–Sn (3.31 Å) bonds per nm², for the two new faces together.", "The slab is bare and stoichiometric. A learned potential (PET-OMat) chose its cut and starting positions, from which r²SCAN relaxed it. A reconstruction may have been missed, and no other thickness was tried.", "The values leave out spin–orbit coupling.", "The remaining notes are on the crystal's structure and ground state.", "r²SCAN can give a metal moments that are too large, or that the real one lacks, and can choose the wrong order."], "caution": "The crystal's structure or ground state is in some doubt; see the notes after the results.", "structure": {"cell": {"a": 5.727, "c": 22.515}, "sites": [["Hf", "3a", 0, 0, 0], ["Ti", "18h", 0.1622, 0.8378, 0.439], ["Sn", "6c", 0, 0, 0.1259], ["Sn", "6c", 0, 0, 0.332]], "relaxed_in": "r²SCAN", "starting_structure": "a calculated one from the Open Quantum Materials Database", "slab": {"atoms": 66, "thickness_A": 13.6, "surface_cell": {"a": 5.73, "b": 16.4, "gamma": 90.0}}}, "values": {"surface_energy_J_per_m2": 1.45, "work_function_eV": 4.31, "tensile_surface_stress_averaged_over_directions_N_per_m": 2.3, "outer_atoms_move_out_from_slab_middle_A": {"Sn": -0.01}, "moment_within_spheres_of_topmost_atoms_μB": {"Ti": 0.45}, "their_moment_within_spheres_in_the_crystal_μB": {"Ti": 0.7}}, "ground_state": {"method": "r²SCAN", "program": "dft", "energy_above_hull_meV_per_atom": 14, "magnetic_order": "antiferromagnetic", "kind_of_order_is_decided_in_this_method": false}, "notes_on_the_results": {"notes": ["The remaining notes are on the crystal's structure and ground state.", "The magnetic order is undecided, since the lowest states are too close to rank with confidence."]}, "run_times": {"this_property": ["The learned potential PET-OMat, first guess at the structure, which DFT may not use (22 atoms): 7 s on 4 vCPUs (AMD EPYC).", "The learned potential PET-OMat, screening and relaxations of candidate slabs, 4 runs (at most 96 atoms): from 47 s (1 face) to 2.6 min (10 faces) on 16 vCPUs, summing to 5.3 min.", "r²SCAN relaxation in a fixed cell, 4 runs (spin-polarised, cell with vacuum): from 38 s (22 atoms, 49 k-points, 4 steps) to 29 min (66 atoms, 21 k-points, 8 steps) on 16 vCPUs, summing to 41 min.", "r²SCAN single point, 7 runs (spin-polarised): from 42 s (22 atoms, 100 k-points, cell with vacuum) to 13 min (66 atoms, 40 k-points, cell with vacuum) on 16 vCPUs, summing to 38 min.", "Together these used 23 vCPU-hours.", "These runs were for 4 cuts of its faces together."]}}